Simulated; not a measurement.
{"formula": "La2Fe2Ge2C", "space_group": "C2/m", "property": "Bader charges", "method": {"name": "r²SCAN, with Bader's analysis of the density", "program": "our DFT code", "known_error": "In our tests on over 100 crystals, our DFT code's and VASP's mean charges of an element differed by 0.01 e in the median, and by about 0.3 e at most, in perchlorates, where our DFT code's match a calculation with all the electrons."}, "notes": ["A Bader charge is not an oxidation state: in a salt it's usually smaller, and in an alloy it also counts how the atoms share the space.", "Our own script averages the atoms' charges, and gives any maximum of the density on a bond between two like atoms of a non-metal or metalloid to those atoms.", "Electrons between the atoms, as in an electride, count as an atom's unless the density has a maximum there.", "The remaining notes are on the crystal's structure and ground state.", "r²SCAN puts the magnetic metals Cr, Fe and Co too low in energy beside many of their compounds, so one that has been made can seem unstable, most of all where that element is among its competing phases.", "r²SCAN can give a metal moments that are too large, or that the real one lacks, and can choose the wrong order."], "caution": "The crystal's structure or ground state is in some doubt; see the notes after the results.", "values": {"mean_charges_e": {"La": 1.55, "Fe": 0.19, "Ge": -1.01, "C": -1.47}, "mean_basin_volumes_Å3": {"La": 21.9, "Fe": 13.8, "Ge": 23.9, "C": 14.2}}, "structure": {"cell": {"a": 11.406, "b": 4.158, "c": 7.27, "beta": 129.23}, "sites": [["La", "4i", 0.4445, 0, 0.7059], ["Fe", "4i", 0.1886, 0, 0.087], ["Ge", "4i", 0.1782, 0, 0.737], ["C", "2a", 0, 0, 0]], "relaxed_in": "r²SCAN", "starting_structure": "a calculated one from the Alexandria database"}, "ground_state": {"method": "r²SCAN", "program": "our DFT code", "energy_above_hull_meV_per_atom": 7, "magnetic_order": "antiferromagnetic"}, "notes_on_the_results": {"notes": ["The remaining notes are on the crystal's structure and ground state.", "In its magnetic order, a distortion strains the crystal by up to 0.5% and shifts atoms by up to 0.03 Å, which is averaged out in the structure that is given."]}, "run_times": {"this_property": ["Our DFT code, r²SCAN single point with Bader charges (14 atoms, 384 k-points, spin-polarised): 77 s on 16 vCPUs (AMD EPYC)."]}}